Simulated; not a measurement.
{"formula": "Ca4BiSbO", "space_group": "I4mm", "property": "lattice thermal conductivity", "of": {"temperature_K": 600}, "method": {"name": "the phonons' Boltzmann equation with three-phonon, four-phonon and isotope scattering, and wave-like tunnelling between branches, on forces from r²SCAN+rVV10", "program": "The DFT code, phono3py 4.13 and FourPhonon 1.3, with our own scripts for the force constants", "known_error": "In our tests near 300 K, some in PBEsol, crystals that were too anharmonic for this method or had imaginary modes came out at 0.3 to 4 times the measured value."}, "notes": ["Bi and Sb are ordered here on sites with like surroundings, over which a real sample may mix them at random. The conductivity is the ordered model's. Scattering by disorder is left out, so the disordered alloy's may be several times lower, above all where it mixes unlike masses.", "An element's sites are numbered in the order in which the structure lists them.", "Wavevectors q are in the reciprocal axes of the conventional cell.", "The vibrations are calculated without spin–orbit coupling, which can shift them with such heavy atoms.", "The remaining notes are on the crystal's structure and ground state.", "Without spin–orbit coupling, the gap in r²SCAN+rVV10 of a compound of Pb, Bi or Po can be far wider than the real one, as it is in PbTe and Bi₂Te₃.", "With spin–orbit coupling a gap in r²SCAN+rVV10 is usually too narrow, so it needn't be nearer the real one than the gap without."], "caution": "Some of these results are doubtful; see the notes after them.", "values": {"conductivity_W_per_m_K": null}, "structure": {"cell": {"a": 4.687, "c": 16.396}, "sites": [["Ca", "2a", 0, 0, 0], ["Ca", "2a", 0, 0, 0.3306], ["Ca", "4b", 0, 0.5, 0.1594], ["Bi", "2a", 0, 0, 0.8015], ["Sb", "2a", 0, 0, 0.5223], ["O", "2a", 0, 0, 0.1531]], "relaxed_in": "r²SCAN+rVV10", "starting_structure": "a calculated one from the Alexandria database"}, "ground_state": {"method": "r²SCAN+rVV10", "program": "dft", "energy_above_hull_meV_per_atom": 0, "magnetic_order": "none"}, "notes_on_the_results": {"notes": ["The conductivity isn't settled, since at 600 K the calculated widths of its phonons are on average 20.0% of their frequencies, counting none as over 100%, and we trust this perturbation theory only up to 8%. Without four-phonon scattering, whose calculated rates are unsure once they are so high, the mean width would be 8.9%. The fitted force constants give no imaginary phonon.", "The solution itself came to 1.03 W/(m K), as a mean over directions. That and the figures below may be far off, and count as no values. In our tests, crystals that were too anharmonic mostly came out at 0.4 to 0.9 times their measured conductivities, but CuI at 4 times. The force constants were fitted to the forces in 148 randomly displaced supercells, with Born charges found by perturbation theory with r²SCAN.", "By direction, the solution came to 1.15 W/(m K) in the plane of a and b, and 0.78 along c.", "The heat capacity is 1.58 MJ/(m³ K). In displacements as large as classical thermal motion's, the cubic forces are 23% of the harmonic ones. The strongest bonds set that figure, which says little of a loosely held atom. Over all the modes, most of which carry little heat, the phonons' widths are on average 20.0% of their frequencies, and would be 8.9% without four-phonon scattering. Four-phonon collisions make 29% of the scattering of those that carry the heat.", "Half of the heat is carried by phonons below 35 cm⁻¹, and nine tenths below 241, in a spectrum that reaches 418. Half is carried by free paths of over 19 nm, in modes that hold 0.40% of the heat capacity. Half is carried by phonons that are faster than 2.4 km/s, and half by those that live longer than 6.7 ps. These medians follow whichever modes still carry the heat, so more scattering can raise them.", "By frequency, in steps of 50 cm⁻¹ from zero, the shares of the heat are 64, 12, 3, 5, 6, 4 and 2%, with 3% above 350. By branch, counted from the lowest at each wavevector, the first 6 carry 14, 38, 21, 2, 1 and 1%, and the other 15 together 23%.", "These are the 8 modes with the largest shares of the heat on this mesh of 2,250 wavevectors, each with its number of equivalent wavevectors, its frequency, speed and lifetime, and their joint share: branch 3 at q = (1/15, 0, 0), ×4, 22 cm⁻¹, 4.5 km/s, 24 ps, 5.0%; branch 2 at q = (0, 0, 1/5), ×2, 10 cm⁻¹, 2.4 km/s, 180 ps, 4.5%; branch 1 at q = (0, 0, 1/5), ×2, 10 cm⁻¹, 2.4 km/s, 180 ps, 4.5%; branch 3 at q = (1/15, 0, 1/5), ×8, 27 cm⁻¹, 4.2 km/s, 14 ps, 4.2%; branch 2 at q = (1/15, 1/15, 1/5), ×8, 22 cm⁻¹, 2.7 km/s, 28 ps, 3.0%; branch 2 at q = (1/15, 0, 1/5), ×8, 18 cm⁻¹, 2.8 km/s, 20 ps, 2.6%; branch 3 at q = (1/15, 1/15, 1/5), ×8, 35 cm⁻¹, 4.2 km/s, 8.5 ps, 2.2%; branch 2 at q = (1/15, 0, 0), ×4, 15 cm⁻¹, 3.1 km/s, 22 ps, 2.1%. The modes nearest Γ also stand for the longer waves that the mesh misses, so their shares, and those of the lowest frequencies, depend on the mesh. The four-phonon rates are sampled at random, so the lifetime and share of a mode that is scattered mostly that way can be far off.", "It would be 57% higher without four-phonon scattering, the same with one isotope of each element, and the same by relaxation times, which treat every collision as resisting the flow. Tunnelling between modes gives 23% of it, or 0.24 W/(m K), which is left out of the shares of the heat above. Our own correction for the longest sound waves, which phono3py's mesh samples poorly, gives 10% of the conductivity. In grains of 100 nm, whose walls scatter every phonon, it is 0.82 W/(m K), or 80% as much. That includes 0.24 W/(m K) of tunnelling, which was calculated again with the walls' scattering added to the modes' widths. Of the heat in those grains, tunnelling aside, half is carried below 48 cm⁻¹ and nine tenths below 280, and the lowest three branches carry 64%. With tunnelling, the conductivity within such a grain is 0.97 W/(m K) along a, 0.97 along b and 0.51 along c. Tunnelling isn't calculated again for the mean values without four-phonon scattering and with one isotope of each element, but is held at 0.24 W/(m K).", "By the fitted force constants, the lowest optical mode at Γ is 71 cm⁻¹, moving the atoms mostly perpendicular to c, with 45% of its kinetic energy on Bi, 42% on Sb and 13% on Ca; and the lowest mode of the waves that double the cell, at the zone-boundary point q = (0, 0, 1), is 36 cm⁻¹, moving the atoms mostly perpendicular to c, with 52% of its kinetic energy on Bi, 26% on Ca (15% on Ca3) and 20% on Sb. Under 40 cm⁻¹ the fit can be off by tens of cm⁻¹, and can hide a weak instability. A mode can be low because its atoms are heavy, so these shares needn't show which atom is held most loosely.", "At 600 K its phonons are strongly damped. Heat then also shifts their frequencies, which is left out, and can change the value by a third or more.", "A separate calculation of its harmonic spectrum, by frozen waves, found no imaginary mode at its own wavevectors."]}, "run_times": {"this_property": ["Drawing of randomly displaced supercells: 1 s on 4 vCPUs (AMD EPYC).", "r²SCAN+rVV10 single point, 76 runs: from 10 s (35 atoms, 6 k-points) to 38 s (35 atoms, 3×3×3 k-mesh) on 16 vCPUs, summing to 18 min.", "r²SCAN+rVV10 single point, 76 runs: from 17 s (21 atoms, 12 k-points) to 33 s (28 atoms, 8 k-points) on 4 vCPUs (AMD EPYC), summing to 31 min.", "r²SCAN DFPT permittivity and Born charges with their ground state (7 atoms, 147 k-points, 1,176-point k-mesh for the density and further k-points of its own for the field's response): 87 s on 16 vCPUs (AMD EPYC).", "phono3py and FourPhonon, phonon Boltzmann transport with three-phonon scattering and randomly sampled four-phonon processes, after a fit of force constants to given forces (7 atoms, 2,250 three-phonon q-points): 3.9 min on 16 vCPUs (Intel Xeon).", "Together these used 8.4 vCPU-hours."]}}